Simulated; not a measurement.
{"formula": "C34H28N6O2", "space_group": "P-1", "property": "electric field gradients and quadrupole couplings", "method": {"name": "r²SCAN+rVV10", "program": "dft", "known_error": "In our tests on 74 crystals, 83 quadrupole couplings of various elements lay typically 10% from the measured ones, and within 25% four times in five, though small ones can be far off."}, "notes": ["The gradients are for atoms at rest. Vzz is the tensor's principal value of largest size. A coupling is the size of eQVzz/h, for the isotope's tabulated quadrupole moment Q (Stone, IAEA, INDC(NDS)-0833, 2021). A site's number counts its element's sites in the structure's order.", "Our tests had no ²H, and no ¹⁴N in a molecule. Where water or a CH₃, NH₃ or NH₄ group turns, a measured coupling is an average, and can be far smaller.", "The remaining notes are on the crystal's structure and ground state.", "In a crystal of molecules, the gap in r²SCAN+rVV10 was typically 35 to 45% narrower than by G₀W₀ in our tests."], "structure": {"cell": {"a": 6.297, "b": 10.371, "c": 10.682, "alpha": 72.45, "beta": 79.3, "gamma": 77.74}, "sites": [["C", "2i", -0.0003, 0.4237, 0.3762], ["C", "2i", 0.0082, 0.7845, 0.2055], ["C", "2i", 0.0778, 0.5517, 0.2923], ["C", "2i", 0.0818, 0.4334, 0.0049], ["C", "2i", 0.087, 0.1925, 0.4697], ["C", "2i", 0.1296, 0.8189, 0.4777], ["C", "2i", 0.1464, 0.0859, 0.7958], ["C", "2i", 0.198, 0.8618, 0.7927], ["C", "2i", 0.2211, 0.5774, 0.5726], ["C", "2i", 0.2168, 0.7872, 0.1348], ["C", "2i", 0.287, 0.7012, 0.5002], ["C", "2i", 0.2921, 0.4607, 0.9158], ["C", "2i", 0.2932, 0.5438, 0.2292], ["C", "2i", 0.3614, 0.6632, 0.1452], ["C", "2i", 0.3714, 0.0819, 0.7874], ["C", "2i", 0.4242, 0.8485, 0.7829], ["C", "2i", 0.4875, 0.0396, 0.2167], ["H", "2i", 0.0141, 0.3589, 0.9767], ["H", "2i", 0.1173, 0.3874, 0.107], ["H", "2i", 0.1233, 0.7765, 0.7927], ["H", "2i", 0.1716, 0.9171, 0.4188], ["H", "2i", 0.2156, 0.1031, 0.4874], ["H", "2i", 0.2623, 0.5052, 0.8127], ["H", "2i", 0.2653, 0.8828, 0.0729], ["H", "2i", 0.336, 0.4821, 0.5916], ["H", "2i", 0.3123, 0.0467, 0.2184], ["H", "2i", 0.3664, 0.5325, 0.9443], ["H", "2i", 0.3987, 0.4454, 0.247], ["H", "2i", 0.4305, 0.173, 0.7855], ["H", "2i", 0.4584, 0.7061, 0.4624], ["H", "2i", 0.4703, 0.2462, 0.2257], ["O", "2i", 0.4397, 0.3329, 0.9274], ["N", "2i", 0.0598, 0.9766, 0.8012], ["N", "2i", 0.0647, 0.3312, 0.7204], ["N", "2i", 0.1511, 0.3097, 0.3968]], "relaxed_in": "r²SCAN+rVV10", "starting_structure": "a measured one from the Crystallography Open Database"}, "values": {"sites": {"C1": {"Vzz_1e21_V_per_m2": 2.59, "asymmetry": 0.46}, "C2": {"Vzz_1e21_V_per_m2": 2.73, "asymmetry": 0.48}, "C3": {"Vzz_1e21_V_per_m2": 2.73, "asymmetry": 0.36}, "C4": {"Vzz_1e21_V_per_m2": -0.71, "asymmetry": 0.46}, "C5": {"Vzz_1e21_V_per_m2": 2.99, "asymmetry": 0.53}, "C6": {"Vzz_1e21_V_per_m2": 3.07, "asymmetry": 0.09}, "C7": {"Vzz_1e21_V_per_m2": 2.64, "asymmetry": 0.5}, "C8": {"Vzz_1e21_V_per_m2": 2.9, "asymmetry": 0.56}, "C9": {"Vzz_1e21_V_per_m2": 3.04, "asymmetry": 0.08}, "C10": {"Vzz_1e21_V_per_m2": 2.13, "asymmetry": 0.21}, "C11": {"Vzz_1e21_V_per_m2": 3.74, "asymmetry": 0.06}, "C12": {"Vzz_1e21_V_per_m2": 4.45, "asymmetry": 0.09}, "C13": {"Vzz_1e21_V_per_m2": 1.96, "asymmetry": 0.23}, "C14": {"Vzz_1e21_V_per_m2": -3.81, "asymmetry": 0.17}, "C15": {"Vzz_1e21_V_per_m2": 3.13, "asymmetry": 0.1}, "C16": {"Vzz_1e21_V_per_m2": 3.1, "asymmetry": 0.08}, "C17": {"Vzz_1e21_V_per_m2": 3.92, "asymmetry": 0.02}, "H1": {"Vzz_1e21_V_per_m2": 2.7, "asymmetry": 0.02, "isotope": "2H", "quadrupole_coupling_size_MHz": 0.187, "highest_NQR_line_MHz": 0.141}, "H2": {"Vzz_1e21_V_per_m2": 2.7, "asymmetry": 0.03, "isotope": "2H", "quadrupole_coupling_size_MHz": 0.187, "highest_NQR_line_MHz": 0.141}, "H3": {"Vzz_1e21_V_per_m2": 2.82, "asymmetry": 0.07, "isotope": "2H", "quadrupole_coupling_size_MHz": 0.195, "highest_NQR_line_MHz": 0.15}, "H4": {"Vzz_1e21_V_per_m2": 2.91, "asymmetry": 0.06, "isotope": "2H", "quadrupole_coupling_size_MHz": 0.201, "highest_NQR_line_MHz": 0.154}, "H5": {"Vzz_1e21_V_per_m2": 2.8, "asymmetry": 0.07, "isotope": "2H", "quadrupole_coupling_size_MHz": 0.193, "highest_NQR_line_MHz": 0.148}, "H6": {"Vzz_1e21_V_per_m2": 2.64, "asymmetry": 0.07, "isotope": "2H", "quadrupole_coupling_size_MHz": 0.183, "highest_NQR_line_MHz": 0.14}, "H7": {"Vzz_1e21_V_per_m2": 2.88, "asymmetry": 0.06, "isotope": "2H", "quadrupole_coupling_size_MHz": 0.199, "highest_NQR_line_MHz": 0.152}, "H8": {"Vzz_1e21_V_per_m2": 2.89, "asymmetry": 0.03, "isotope": "2H", "quadrupole_coupling_size_MHz": 0.2, "highest_NQR_line_MHz": 0.151}, "H9": {"Vzz_1e21_V_per_m2": 2.66, "asymmetry": 0.04, "isotope": "2H", "quadrupole_coupling_size_MHz": 0.184, "highest_NQR_line_MHz": 0.14}, "H10": {"Vzz_1e21_V_per_m2": 2.62, "asymmetry": 0.08, "isotope": "2H", "quadrupole_coupling_size_MHz": 0.181, "highest_NQR_line_MHz": 0.139}, "H11": {"Vzz_1e21_V_per_m2": 2.96, "asymmetry": 0.06, "isotope": "2H", "quadrupole_coupling_size_MHz": 0.205, "highest_NQR_line_MHz": 0.156}, "H12": {"Vzz_1e21_V_per_m2": 2.91, "asymmetry": 0.05, "isotope": "2H", "quadrupole_coupling_size_MHz": 0.201, "highest_NQR_line_MHz": 0.153}, "H13": {"Vzz_1e21_V_per_m2": 2.79, "asymmetry": 0.05, "isotope": "2H", "quadrupole_coupling_size_MHz": 0.193, "highest_NQR_line_MHz": 0.147}, "H14": {"Vzz_1e21_V_per_m2": 2.9, "asymmetry": 0.07, "isotope": "2H", "quadrupole_coupling_size_MHz": 0.2, "highest_NQR_line_MHz": 0.154}, "O": {"Vzz_1e21_V_per_m2": 16.7, "asymmetry": 0.64, "isotope": "17O", "quadrupole_coupling_size_MHz": 10.3, "highest_NQR_line_MHz": 2.9}, "N1": {"Vzz_1e21_V_per_m2": -9.7, "asymmetry": 0.28, "Vzz_axis": "at 58° to its shortest bond (to C)", "isotope": "14N", "quadrupole_coupling_size_MHz": 4.79, "highest_NQR_line_MHz": 3.94}, "N2": {"Vzz_1e21_V_per_m2": -8.98, "asymmetry": 0.09, "Vzz_axis": "at 58° to its shortest bond (to C)", "isotope": "14N", "quadrupole_coupling_size_MHz": 4.44, "highest_NQR_line_MHz": 3.42}, "N3": {"Vzz_1e21_V_per_m2": -9.87, "asymmetry": 0.29, "Vzz_axis": "at 58° to its shortest bond (to C)", "isotope": "14N", "quadrupole_coupling_size_MHz": 4.88, "highest_NQR_line_MHz": 4.02}}}, "ground_state": {"method": "r²SCAN+rVV10", "program": "dft", "energy_above_hull_meV_per_atom": 211, "magnetic_order": "none"}, "notes_on_the_results": {"notes": ["By Löwdin's projections, N1's p orbital along the axis of Vzz holds 1.62 electrons, and the two across it 1.14 each on average; N2's p orbital along the axis of Vzz holds 1.61 electrons, and the two across it 1.16 each on average; N3's p orbital along the axis of Vzz holds 1.62 electrons, and the two across it 1.14 each on average. These counts move charge from anions to cations, so they compare only between sites with like neighbours, and to about 0.03 electron. In our tests such counts followed large changes of a gradient, but not always those of about 10%."]}, "run_times": {"this_property": ["r²SCAN+rVV10 single point with electric field gradients (70 atoms, 72 k-points): 19 s on 16 vCPUs (AMD EPYC).", "r²SCAN+rVV10 single point (70 atoms, 72 k-points): 60 s on 16 vCPUs (Intel Xeon).", "Together these used 21 vCPU-minutes."]}}